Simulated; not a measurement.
{"formula": "SrBe2N2", "space_group": "I4/mcm", "property": "point defect", "of": {"defect": "Li on Be's site"}, "method": {"name": "r²SCAN supercell at one k-point, searched from several starting structures in PBEsol, corrected for its size, and set against HSE06's band edges", "program": "VASP 6.6.1, with our DFT code for the band edges and the permittivity, and pydefect 0.10.1 for the correction", "known_error": "Twenty-four acceptors' levels were 0.26 eV from measured ones on average, and mostly too deep, and localised holes were up to 0.8 eV too deep; formation energies were 0.5 eV off for Schottky and Frenkel pairs, nearly all in halides, and a like calculation of neutral oxygen vacancies was 0.8 eV off."}, "notes": ["Charges from +1 to −1 were calculated, in a supercell of 80 atoms whose images lie 10.9 Å apart. There, at one mean-value k-point, away from Γ, VASP relaxed nine defect structures with PBEsol, and then, with r²SCAN, the best at each charge that the defect held. A relaxation stops, often at its first step in the second functional, once it is predicted to gain under 4 meV more in the first or 8 meV in the second, and that gain is counted. One that runs out of steps may have up to 50 meV left. The size correction (after Kumagai and Oba) uses a static permittivity of 10.3 to 15.2 by axis.", "The remaining notes are on the crystal's structure and ground state.", "The gap in r²SCAN is typically 20 to 30% too narrow, by our tests."], "caution": "Some of these results are doubtful; see the notes after them.", "structure": {"cell": {"a": 5.598, "c": 7.564}, "sites": [["Sr", "4a", 0, 0, 0.25], ["Be", "8h", 0.127, 0.627, 0], ["N", "8h", 0.3321, 0.8321, 0]], "relaxed_in": "r²SCAN", "starting_structure": "a measured one from the Crystallography Open Database"}, "values": {"host_band_gap_eV": 3.06, "stable_charges": [0, -1], "further_charges_may_be_stable": true, "transition_levels": [{"charges": "0/-1", "above_valence_band_eV": 1.01, "below_conduction_band_eV": 2.05, "kind": "hole localised at the defect"}], "formation_energy_with_fermi_level_at_valence_band_top_eV": {"0": 1.85, "-1": 2.86}, "formation_energy_with_fermi_level_in_mid_gap_eV": 1.33, "growth_for_these_energies": {"favours_the_defect": "most", "chemical_potentials_from_elements_at_0_K_eV": {"Li": -0.28, "Be": -1.75}, "in_equilibrium_with": ["N₂ gas at 1000 K and 1 bar", "solid Sr₂BeN₂ (structure by analogy)", "solid Li₄SrN₂ from the Materials Project"]}, "unpaired_electrons": {"0": 1, "-1": 0}, "capture_of_a_carrier": {"charge_before": 0, "captures": "electron", "zero_phonon_line_eV": 2.05, "relaxation_energy_eV": 0.55, "mean_phonon_energy_meV": 80, "huang_rhys_factor": 6.9, "classical_barrier_to_nonradiative_capture_eV": 1.02, "emission_peak_if_radiative_eV": 1.5, "emission_width_at_300_K_eV": 0.52}}, "ground_state": {"method": "r²SCAN", "program": "our DFT code", "energy_above_hull_meV_per_atom": 0, "magnetic_order": "none"}, "notes_on_the_results": {"notes": ["Aligned by the mean electrostatic potential, HSE06's valence-band top lies 0.67 eV below r²SCAN's, and its conduction-band bottom 0.07 eV above r²SCAN's, whose gap is 2.33 eV with the supercell's settings. Unless it is said below, a deep level stays put while those edges move, so its depth changes by that edge's shift.", "At the level (0/−1) the hole is localised on a single N (one with 2 Be, 1 Li and 4 Sr neighbours). Its energy is taken from the orbital that it empties, in the distorted cell with that orbital filled, since r²SCAN would spread it out, and moves with the valence-band top from r²SCAN to HSE06. It isn't known whether the defect can turn positive, since no starting structure put a second hole into the first one's distortion.", "At a charge of −1, it has 3 N at 1.79 to 1.84 Å and 1 Be at 2.01 Å, where Be had 3 N at 1.62 to 1.67 Å and 1 Be at 2.01 Å. At a charge of 0 the defect has the localised hole. 51% of its orbital is on one N, with 17% in all on two more N nearby. The first N's 2 bonds to Be, of 1.58 to 1.67 Å, lengthen by between 0.01 and 0.04 Å, its bond to Li, of 1.84 Å, lengthens by 0.04 Å, and its 4 bonds to Sr, of 2.66 to 2.85 Å, lengthen by between 0.03 and 0.11 Å.", "At a charge of 0 the defect can capture an electron from the conduction-band bottom, which frees 2.05 eV. The atoms then move, by 1.6 amu^½ Å in mass-weighted distance, and give 0.55 eV to phonons, so the emission peaks at 1.50 eV. Of that relaxation, 0.25 eV is the correction for the cell's size, mostly for the ions' polarisation beyond it. The motion and its forces are only those within the cell. By the forces that set off that motion, the phonons' mean energy is 80 meV, and so the Huang–Rhys factor is 6.9. That makes the band 0.49 eV wide at half its height in the cold, and 0.52 eV at 300 K. The two states' parabolas cross 1.0 eV up, which is the classical barrier to capture without light. Any error in HSE06's gap passes into these energies. Stiff modes rule the phonons' mean energy, so the Huang–Rhys factor is a lower bound. In our tests in GaN, this method's emission peaks were 0.15 to 0.9 eV too low.", "These further numbers aren't settled. A state at a charge of +1 isn't counted, since this method can't put a further, loosely held hole on the same footing as the trapped first one. If it is counted, then by r²SCAN's own states, at +1, 0 and −1, without the trapped one, (+1/0) lies 0.04 eV above the valence-band top. A carrier in a wide orbital is counted from its band edge there, and moves with it from r²SCAN to HSE06. The energy of so spread a hole depends on the cell. At its one k-point, the perfect crystal's highest filled level lies 0.13 eV below the valence-band top.", "N₂ is taken as no richer than at 1000 K and 1 bar, and all else is at 0 K. With the Fermi level less than 0.21 eV below the conduction-band bottom its energy is below zero, so it would form until it had pushed the Fermi level back.", "Only the nearest neighbours are listed, so longer bonds may be left out. HSE06 often makes so wide a gap too narrow, by a few tenths of an eV or, in the widest, by over 2 eV, so levels may lie further from one edge or both than is given, and one just inside the true gap may be missed. The edges' error also passes into the formation energies of charged states, and of those with a shallow or localised carrier."]}, "run_times": {"this_property": ["Our DFT code, r²SCAN single point (10 atoms, 75 k-points): 5 s on 4 vCPUs (Intel Xeon 6975P-C).", "Our DFT code, HSE06 single point with band energies (10 atoms, 75 k-points, bands at 6 k-points): 44 s on 16 vCPUs (AMD EPYC).", "Our DFT code, r²SCAN single point with band energies (10 atoms, 6×6×6 k-mesh, bands at 4 k-points): 7 s on 4 vCPUs (Intel Xeon 6975P-C).", "Our DFT code, r²SCAN DFPT Γ-point phonons, permittivity and Born charges with their ground state (10 atoms, 5×5×5 k-mesh, further k-points of its own for the field's response): 14 s on 16 vCPUs (AMD EPYC).", "pydefect, finite-size charge corrections, 14 runs: 2 to 4 s each on 4 vCPUs (AMD EPYC), summing to 35 s.", "Its runs, timed or not, include those on the perfect crystal, and any on an element, but not those behind its hull of competing phases."]}}